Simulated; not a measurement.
{"formula": "C8H4O4Sn", "space_group": "C2", "property": "electric field gradients and quadrupole couplings", "method": {"name": "r²SCAN+rVV10", "program": "dft", "known_error": "In our tests on 74 crystals, 83 quadrupole couplings of various elements lay typically 10% from the measured ones, and within 25% four times in five, though small ones can be far off."}, "notes": ["The gradients are for atoms at rest. Vzz is the tensor's principal value of largest size. A coupling is the size of eQVzz/h, for the isotope's tabulated quadrupole moment Q (Stone, IAEA, INDC(NDS)-0833, 2021). A site's number counts its element's sites in the structure's order.", "Spin–orbit coupling is left out, which can move the gradients at and beside Sn. In our tests it moved some heavy elements' by next to nothing, and Bi's in Bi₂Se₃ by over half.", "Our tests had no ²H. Where water or a CH₃, NH₃ or NH₄ group turns, a measured coupling is an average, and can be far smaller.", "The remaining notes are on the crystal's structure and ground state.", "The gap in r²SCAN+rVV10 is typically 20 to 30% too narrow, by our tests."], "caution": "Some of these results are doubtful; see the notes after them.", "values": {"sites": {"Sn": {"Vzz_1e21_V_per_m2": -20.8, "asymmetry": 0.39}, "H1": {"Vzz_1e21_V_per_m2": 2.88, "asymmetry": 0.09, "isotope": "2H", "quadrupole_coupling_size_MHz": 0.199, "highest_NQR_line_MHz": 0.154}, "H2": {"Vzz_1e21_V_per_m2": 2.86, "asymmetry": 0.05, "isotope": "2H", "quadrupole_coupling_size_MHz": 0.197, "highest_NQR_line_MHz": 0.151}, "H3": {"Vzz_1e21_V_per_m2": 2.87, "asymmetry": 0.04, "isotope": "2H", "quadrupole_coupling_size_MHz": 0.198, "highest_NQR_line_MHz": 0.151}, "H4": {"Vzz_1e21_V_per_m2": 2.87, "asymmetry": 0.06, "isotope": "2H", "quadrupole_coupling_size_MHz": 0.199, "highest_NQR_line_MHz": 0.152}, "C1": {"Vzz_1e21_V_per_m2": 3.64, "asymmetry": 0.5}, "C2": {"Vzz_1e21_V_per_m2": 2.86, "asymmetry": 0.15}, "C3": {"Vzz_1e21_V_per_m2": 1.98, "asymmetry": 0.65}, "C4": {"Vzz_1e21_V_per_m2": 2.45, "asymmetry": 0.49}, "C5": {"Vzz_1e21_V_per_m2": 3.29, "asymmetry": 0.14}, "C6": {"Vzz_1e21_V_per_m2": 3.47, "asymmetry": 0.14}, "C7": {"Vzz_1e21_V_per_m2": 3.96, "asymmetry": 0.45}, "C8": {"Vzz_1e21_V_per_m2": 3.07, "asymmetry": 0.05}, "O1": {"Vzz_1e21_V_per_m2": 10.5, "asymmetry": 0.97, "Vzz_axis": "towards a neighbouring C", "isotope": "17O", "quadrupole_coupling_size_MHz": 6.5, "highest_NQR_line_MHz": 1.73}, "O2": {"Vzz_1e21_V_per_m2": -11.6, "asymmetry": 0.92, "Vzz_axis": "at 83° to its shortest bond (to C)", "isotope": "17O", "quadrupole_coupling_size_MHz": 7.21, "highest_NQR_line_MHz": 1.93}, "O3": {"Vzz_1e21_V_per_m2": -10.9, "asymmetry": 0.46, "Vzz_axis": "at 85° to its shortest bond (to C)", "isotope": "17O", "quadrupole_coupling_size_MHz": 6.77, "highest_NQR_line_MHz": 1.96}, "O4": {"Vzz_1e21_V_per_m2": 9.6, "asymmetry": 0.35, "Vzz_axis": "towards a neighbouring C", "isotope": "17O", "quadrupole_coupling_size_MHz": 5.94, "highest_NQR_line_MHz": 1.74}}}, "structure": {"cell": {"a": 14.114, "b": 4.783, "c": 12.671, "beta": 118.56}, "sites": [["Sn", "4c", 0.1362, -0.0147, 0.045], ["H", "4c", 0.0849, 0.0389, 0.6417], ["H", "4c", 0.0999, 0.2273, 0.473], ["H", "4c", 0.2079, 0.6442, 0.296], ["H", "4c", 0.247, 0.0349, 0.4395], ["C", "4c", 0.0199, 0.3993, 0.1557], ["C", "4c", 0.02, 0.9506, 0.6536], ["C", "4c", 0.0401, 0.6277, 0.244], ["C", "4c", 0.0428, 0.739, 0.7377], ["C", "4c", 0.0839, 0.057, 0.4101], ["C", "4c", 0.1445, 0.7332, 0.3102], ["C", "4c", 0.1572, 0.6424, 0.8043], ["C", "4c", 0.1663, 0.9492, 0.3916], ["O", "4c", 0.0736, 0.2927, 0.8946], ["O", "4c", 0.0969, 0.3326, 0.1366], ["O", "4c", 0.1935, 0.4832, 0.7549], ["O", "4c", 0.2189, 0.742, 0.9101]], "relaxed_in": "r²SCAN+rVV10", "starting_structure": "a measured one from the Crystallography Open Database"}, "ground_state": {"method": "r²SCAN+rVV10", "program": "dft", "energy_above_hull_meV_per_atom": 233, "magnetic_order": "none"}, "notes_on_the_results": {"notes": ["By Löwdin's projections, O1's p orbital along the axis of Vzz holds 1.43 electrons, and the two across it 1.69 each on average; O2's p orbital along the axis of Vzz holds 1.80 electrons, and the two across it 1.51 each on average; O3's p orbital along the axis of Vzz holds 1.77 electrons, and the two across it 1.50 each on average. These counts move charge from anions to cations, so they compare only between sites with like neighbours, and to about 0.03 electron. In our tests such counts followed large changes of a gradient, but not always those of about 10%.", "Where the asymmetry is near 1, Vzz's sign and axis say little."]}, "run_times": {"this_property": ["r²SCAN+rVV10 single point with electric field gradients (34 atoms, 108 k-points): 20 s on 16 vCPUs (AMD EPYC).", "r²SCAN+rVV10 single point (34 atoms, 108 k-points): 29 s on 16 vCPUs (AMD EPYC).", "Together these used 13 vCPU-minutes."]}}